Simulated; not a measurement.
{"formula": "Mo3Fe8Ir", "space_group": "P3m1", "property": "magnetic moments under pressure", "method": {"name": "r²SCAN, from cells of slightly less and more volume with the shape and atoms relaxed, at 0 K", "program": "dft", "known_error": "In our tests of r²SCAN on three strongly magnetic metals, the net moment's fall with pressure was within 12% of the measured one in two of them, but three times too small in YFe₂, and in 29 crystals whose d ln m/d ln V was 1 or more, another meta-GGA found no magnetic order in half, and typically differed by a factor of two in the rest."}, "notes": ["The values leave out spin–orbit coupling.", "The remaining notes are on the crystal's structure and ground state.", "r²SCAN puts the magnetic metals Cr, Fe and Co too low in energy beside many of their compounds, so one that has been made can seem unstable, most of all where that element is among its competing phases.", "r²SCAN can give a metal moments that are too large, or that the real one lacks, and can choose the wrong order."], "values": {"log_moment_slope_with_log_volume": 1.16, "hydrostatic_bulk_modulus_GPa": 195}, "structure": {"cell": {"a": 4.793, "c": 7.729}, "sites": [["Mo", "1a", 0, 0, 0], ["Mo", "1a", 0, 0, 0.3732], ["Mo", "1b", "1/3", "2/3", 0.4945], ["Fe", "1c", "2/3", "1/3", 0.4338], ["Fe", "1c", "2/3", "1/3", 0.9345], ["Fe", "3d", 0.4972, 0.5028, 0.1822], ["Fe", "3d", 0.8361, 0.1639, 0.6868], ["Ir", "1b", "1/3", "2/3", 0.8726]], "relaxed_in": "r²SCAN", "starting_structure": "a calculated one from the Alexandria database"}, "ground_state": {"method": "r²SCAN", "program": "dft", "energy_above_hull_meV_per_atom": 164, "magnetic_order": "ferrimagnetic"}, "notes_on_the_results": {"notes": ["With 2% less and more volume (steps of 0.02 in ln V), and the shape and atoms relaxed, in the same magnetic order, the pressure changes by +4.03 and −3.77 GPa, which is a bulk modulus of 195 GPa. Each 1% of volume changes a by 0.36% and c by 0.29%.", "The integral of the spin density's size, which is 2.04 μB per atom, changes by −2.44% when squeezed and by +2.19% when stretched, so d ln m/d ln V is 1.16. The net moment changes by −0.489 and +0.432 μB per formula unit."]}, "run_times": {"this_property": ["r²SCAN relaxation in a fixed cell, 7 runs (12 atoms, 756 k-points, spin-polarised): from 28 s (3 steps) to 3.5 min (4 steps) on 16 vCPUs, summing to 10 min."]}}